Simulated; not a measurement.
{"formula": "Y3Ni8Pt", "space_group": "R3m", "property": "magnetic ground state among collinear orders", "method": {"name": "r²SCAN", "program": "dft", "known_error": "On metals of V to Ni other than oxides and halides in our tests, it told rightly whether a magnet has a net moment or is an antiferromagnet in 82 of 96, made strong magnets' net moments 14% too large on average, and gave moments to 13 of 22 that have no magnetic order. Its competing phases and elements may have used any of our builds. Put on one zero, their energies agreed within 0.13 meV per atom in nine of ten, but about one magnetic run in fifty ended in another state."}, "notes": ["The moments are spins alone, and a site's is that within a sphere whose radius is about 0.4 of its atom's shortest bond.", "A label such as Y1 counts that element's sites, in the structure's order.", "The values with spin–orbit coupling rest on a further run, with no atom moved and the spins started along c. All the others leave it out.", "Moments that are too large can reverse the polarisation's sign, as they do in iron.", "In our tests r²SCAN made most magnetic metals' net moments too large, a few by over half. A weak moment can be several times too large, and even a large one may not be real."], "caution": "Some of these results are doubtful; see the notes after them.", "values": {"magnetic_order": "ferromagnetic", "kind_of_order_is_decided_in_this_method": true, "net_moment_μB_per_formula_unit": 1.6, "magnetisation_T": 0.11, "site_moments_μB": {"Y1": -0.05, "Y2": -0.06, "Y3": -0.06, "Ni1": 0.36, "Ni2": 0.27, "Ni3": 0.24, "Ni4": 0.28, "Pt": 0.05}, "spin_polarisation_at_fermi_level_percent": -36, "with_spin_orbit": {"sizes_of_spin_moments_μB": {"Ni": {"from": 0.22, "to": 0.36}}, "net_spin_moment_μB_per_formula_unit": 1.56}, "without_it_on_the_same_k_points": {"sizes_of_spin_moments_μB": {"Ni": {"from": 0.23, "to": 0.36}}, "net_spin_moment_μB_per_formula_unit": 1.59}, "list_of_orders": [{"order": "parallel spins", "energy_meV_per_magnetic_atom": 0}, {"order": "no moments", "energy_meV_per_magnetic_atom": 5.9}]}, "structure": {"cell": {"a": 4.944, "c": 24.374}, "sites": [["Y", "3a", 0, 0, 0], ["Y", "3a", 0, 0, 0.1309], ["Y", "3a", 0, 0, 0.5189], ["Ni", "3a", 0, 0, 0.3198], ["Ni", "3a", 0, 0, 0.82], ["Ni", "9b", 0.1682, 0.8318, 0.4023], ["Ni", "9b", 0.1687, 0.8313, 0.9037], ["Pt", "3a", 0, 0, 0.6382]], "relaxed_in": "r²SCAN", "starting_structure": "a calculated one from the Alexandria database"}, "ground_state": {"method": "r²SCAN", "program": "dft", "energy_above_hull_meV_per_atom": 93}, "notes_on_the_results": {"notes": ["By their coarse meshes of k-points, the list's energies can be several meV off.", "The polarisation is averaged over about 0.1 eV, and is negative since it favours the minority spin.", "DFT often gives a metal weak moments that the real one lacks, so this one's may not be real.", "This is the lowest state found from eight collinear starts. The list's distances and energies, per Ni, are from rougher runs with fewer k-points, on the structure relaxed from parallel spins. With the full k-points, and relaxed only where that promised a gain, the best other state lies 5.6 meV per Ni higher."]}}